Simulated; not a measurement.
{"formula": "Ba3SrTi4O12", "space_group": "I4mm", "property": "surface energy and band edges", "of": {"face": "(0 0 1)", "terminations": ["Sr (out of Ba3Sr), with 8 O at 1.88 Å beneath it as cut", "3 Ba (out of Ba3Sr), with 4 O at 0.13 Å beneath it as cut"]}, "method": {"name": "r²SCAN on a slab", "program": "dft"}, "notes": ["The cut shares one plane's atoms unevenly between the two sides, and a face that ends in a whole plane can have very different values.", "The cut breaks 19.2 Ba–O (2.78 to 2.79 Å), 12.8 Sr–O (2.77 to 2.94 Å) and 6.4 Ti–O (2.23 Å) bonds per nm², for the two new faces together.", "The slab's two sides differ, so its energy and stress are their means, and any pair of numbers is in the order of the terminations.", "The slab is bare and stoichiometric. A learned potential (PET-OMat) chose its cut.", "The remaining notes are on the crystal's structure and ground state.", "The gap in r²SCAN is typically 20 to 30% too narrow, by our tests."], "caution": "Some of these results are doubtful; see the notes after them.", "values": {"mean_surface_energy_J_per_m2": null, "ionisation_energy_eV": null, "electron_affinity_eV": null}, "structure": {"cell": {"a": 7.912, "c": 8.123}, "sites": [["Ba", "2a", 0, 0, 0], ["Ba", "4b", 0, 0.5, 0.0006], ["Sr", "2a", 0, 0, 0.5089], ["Ti", "8c", 0.2492, 0.2492, 0.2591], ["O", "8c", 0.2466, 0.2466, 0.4848], ["O", "8d", 0.2476, 0, 0.7399], ["O", "8d", 0.2492, 0, 0.2408]], "relaxed_in": "r²SCAN", "starting_structure": "an ordered model of a disordered alloy, made by putting other elements into a structure from the Materials Project or the Crystallography Open Database and relaxing it with the learned potential PET-OMat", "slab": {"atoms": 200, "thickness_A": 20.3, "surface_cell": {"a": 11.19, "b": 11.19, "gamma": 90.0}}}, "ground_state": {"method": "r²SCAN", "program": "dft", "energy_above_hull_meV_per_atom": 6, "magnetic_order": "none"}, "notes_on_the_results": {"notes": ["As cut, the slab has an electric field inside, from a polar cut or from charge that passes between its sides, and it wasn't relaxed. Another termination of this face needn't have one. Such a field tilts a slab's levels, and makes its energy depend on its thickness. So its figures are unreliable, and none is given as a value."], "on_the_method": {"known_error": "None applies, since it gives no value."}}, "run_times": {"this_property": ["The learned potential PET-OMat, first guess at the structure, which DFT may not use (20 atoms): 9 s on 4 vCPUs (Intel Xeon).", "The learned potential PET-OMat, screening and relaxations of candidate slabs, 6 runs (at most 128 atoms): from 74 s (1 face) to 5.7 min (13 faces) on 16 vCPUs (Intel Xeon), summing to 15 min.", "r²SCAN single point, 19 runs: from 21 s (40 atoms, 9 k-points, cell with vacuum) to 8.9 min (120 atoms, 40 k-points, cell with vacuum) on 16 vCPUs (AMD EPYC), summing to 42 min.", "r²SCAN single point, 8 runs: from 14 s (20 atoms, 45 k-points) to 47 s (60 atoms, 4 k-points, cell with vacuum) on 4 vCPUs (AMD EPYC), summing to 3.2 min.", "r²SCAN relaxation in a fixed cell, 4 runs (cell with vacuum): from 39 s (40 atoms, 9 k-points, 7 steps) to 1.7 min (100 atoms, 6 k-points, 10 steps) on 16 vCPUs (AMD EPYC), summing to 3.9 min.", "r²SCAN single point with band energies, 2 runs (9 k-points, cell with vacuum): 60 s (60 atoms, bands at 20 k-points) and 1.9 min (100 atoms, bands at 16 k-points) on 16 vCPUs (AMD EPYC).", "r²SCAN single point with band energies, 2 runs (20 atoms, bands at 1 k-point): 9 s (32 k-points) and 9 s (3×3×3 k-mesh) on 4 vCPUs (AMD EPYC).", "HSE06 single point (20 atoms, 32 k-points): 22 s on 16 vCPUs (AMD EPYC).", "HSE06 single point, 2 runs (4 k-points, cell with vacuum): 7.5 min (40 atoms) and 14 min (60 atoms) on 16 vCPUs (AMD EPYC).", "Together these used 23 vCPU-hours.", "These runs were for 8 cuts of its faces together."]}}